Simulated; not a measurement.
{"formula": "TlAg2CdCl8", "space_group": "P2/m", "property": "orbital make-up of the electronic states", "method": {"name": "r²SCAN+rVV10, with Löwdin's projections of the states", "program": "our DFT code", "known_error": "In our tests on 61 crystals, our DFT code and VASP agreed within 0.05 eV on a centre and 1 point on a share nine times in ten, but another choice of orbitals often changes a share by 10 to 60% of itself, and typically moves a centre by 0.1 eV, or by 0.3 for an early metal's d and 0.7 for a metal's p."}, "notes": ["Our DFT code projects the states on free atoms' orbitals, made orthogonal by Löwdin's method, and our own script averages over energy, so counts and shares are approximate.", "A shell's centre is the mean energy of the middle 80% of its filled states, over all its element's atoms, and its marks are the means around their 10% and 90% points. Its count includes its share of the bonds, so a formally empty shell has one too.", "In our tests against measurement (in arXiv:1505.05245 and arXiv:2007.11150), r²SCAN put the d states of Zn and Cd 1.6 to 3.2 eV too high.", "Energies are from the valence-band top, and states are counted down to −12 eV, or −17 for Tl 6s, Tl 6p, Cd 4d and Cl 3p. A shell may have gaps between its marks, so its centre is a mean and needn't be a level. Weight in a distant band can pull a mark far out, and the centre too.", "The shares of the highest filled and the lowest empty state are means over any states that are degenerate with them. Those within 0.3 eV can differ, since a flatter band nearby can outweigh that state.", "The rest of the states lies in shells that aren't named, such as most elements' outer s, or in no orbital, as between the atoms. Most metals' empty p shells aren't projected on, so their neighbours' counts and shares take in part of that weight.", "These states are calculated without spin–orbit coupling, which would split Tl 6p.", "The remaining notes are on the crystal's structure and ground state.", "r²SCAN+rVV10 can choose the wrong magnetic order, or give one to a crystal that really has none."], "caution": "The crystal's structure or ground state is in some doubt; see the notes after the results.", "values": {"filled_shells": {"Tl 6s": {"electrons_per_atom": 1.1, "centre_eV": -6.7, "lower_mark_eV": -13.3, "upper_mark_eV": -4.5}, "Tl 6p": {"electrons_per_atom": 1.3, "centre_eV": null, "lower_mark_eV": null, "upper_mark_eV": -2.2}, "Ag 4d": {"electrons_per_atom": 9.7, "centre_eV": -2.58, "lower_mark_eV": -4.2, "upper_mark_eV": -0.8}, "Cd 4d": {"electrons_per_atom": 10.0, "centre_eV": -7.42, "lower_mark_eV": -7.6, "upper_mark_eV": -6.8}, "Cl 3p": {"electrons_per_atom": 5.5, "centre_eV": -2.47, "lower_mark_eV": -4.5, "upper_mark_eV": -0.9}}, "shares_within_0.3_eV_of_the_valence_band_top_percent": {"Cl 3p": 57, "Ag 4d": 39, "the rest": 3}, "shares_within_0.3_eV_of_the_conduction_band_bottom_percent": {"Cl 3p": 58, "Ag 4d": 40, "the rest": 1}, "shares_of_the_highest_filled_state_percent": {"Cl 3p": 57, "Ag 4d": 39, "Tl 6s": 1, "the rest": 3}, "shares_of_the_lowest_empty_state_percent": {"Cl 3p": 57, "Ag 4d": 40, "the rest": 2}}, "structure": {"cell": {"a": 6.074, "b": 7.645, "c": 6.457, "beta": 94.46}, "sites": [["Tl", "1a", 0, 0, 0], ["Ag", "2l", 0.5, 0.2555, 0.5], ["Cd", "1b", 0, 0.5, 0], ["Cl", "2m", 0.2675, 0, 0.3514], ["Cl", "2n", 0.2567, 0.5, 0.3498], ["Cl", "4o", 0.2337, 0.2469, 0.8526]], "relaxed_in": "r²SCAN+rVV10", "starting_structure": "a calculated one from the Alexandria database"}, "ground_state": {"method": "r²SCAN+rVV10", "program": "our DFT code", "energy_above_hull_meV_per_atom": 21, "magnetic_order": "antiferromagnetic"}, "notes_on_the_results": {"notes": ["Part of Tl 6p lies far down, among the s bands, which pull its lower mark down to −15.0 eV, and can pull its centre too, which comes out at −7.93 eV, so neither is given as a value.", "The remaining notes are on the crystal's structure and ground state.", "The crystal's strongest bonds, judged by their lengths, formed layers before its relaxation, and now form a three-dimensional network.", "In r²SCAN+rVV10, a gap as narrow as this crystal's is often half the real one, or less."]}, "run_times": {"this_property": ["Our DFT code, r²SCAN+rVV10 single point with density of states (24 atoms, 4×4×4 k-mesh, 8×8×8 k-mesh for the density of states, spin-polarised): 71 s on 16 vCPUs (AMD EPYC)."]}}